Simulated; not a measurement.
{"formula": "Ca4MgSe5", "space_group": "R-3m", "property": "Seebeck coefficient against doping and temperature", "of": {"carriers": "electrons"}, "method": {"name": "Boltzmann equation at a constant relaxation time, on r²SCAN's bands with spin–orbit coupling and without rVV10", "program": "The DFT code and BoltzTraP2 26.3.1", "known_error": "In our only tests with gaps over 1 eV in r²SCAN, on three oxides and TiCoSb, whose gaps reach 2.2 eV, it fell short of all 14 measured coefficients, typically by a third. Our checks add no k-points between the lines that a note describes, so a value can occasionally be off by several times what they show, above all where many bands cross near an edge, as in a supercell."}, "notes": ["Each mass is that of one parabolic band with as many electrons and the same conductivity or Seebeck coefficient.", "The values without an axis are for grains of all orientations side by side.", "While one sign of carrier conducts, the coefficient depends on how the relaxation time changes with energy, and not on its length. The second set of values has scattering in proportion to the density of states, which in doped crystals missed measurements by more, nearly always falling short, and sometimes had the wrong sign.", "The highest power factor is sought among the dopings of 10¹⁷ to 10²¹ per cm³ that give the coefficient the carriers' own sign, and leave the Fermi level within 0.5 eV of the gap.", "Doping only moves the Fermi level in the static crystal's bands, which is crude at 10²¹ per cm³. Phonon drag and polarons are left out, and whether the crystal can be so doped or so heated isn't calculated.", "The remaining notes are on the crystal's structure and ground state.", "The gap in r²SCAN+rVV10 is typically 20 to 30% too narrow, by our tests."], "structure": {"cell": {"a": 4.114, "c": 50.422}, "sites": [["Ca", "6c", 0, 0, 0.2009], ["Ca", "6c", 0, 0, 0.3974], ["Mg", "3a", 0, 0, 0], ["Se", "3b", 0, 0, 0.5], ["Se", "6c", 0, 0, 0.0983], ["Se", "6c", 0, 0, 0.3038]], "relaxed_in": "r²SCAN+rVV10", "starting_structure": "a calculated one from the Alexandria database"}, "values": {"net_doping_per_cm3": [1e+18, 1e+19, 1e+20, 1e+21], "seebeck_coefficient_microvolt_per_K": {"300 K": [-505, -309, -131, -26], "600 K": [-591, -393, -202, -53], "900 K": [-639, -441, -246, -80]}, "seebeck_coefficient_with_scattering_by_density_of_states_microvolt_per_K": {"300 K": [-457, -262, -92, -23], "600 K": [-545, -348, -162, -44], "900 K": [-599, -401, -210, -62]}, "seebeck_coefficient_by_axis_microvolt_per_K": {"a": {"300 K": [-509, -313, -137, -29], "600 K": [-600, -403, -212, -58], "900 K": [-649, -451, -256, -84]}, "c": {"300 K": [-495, -299, -116, 0], "600 K": [-561, -363, -167, -11], "900 K": [-597, -398, -201, -39]}}, "conductivity_over_relaxation_time_1e18_per_ohm_m_s": {"300 K": [0.062, 0.61, 5.9, 42], "600 K": [0.056, 0.56, 5.4, 41], "900 K": [0.051, 0.51, 4.9, 40]}, "conductivity_over_relaxation_time_by_axis_1e18_per_ohm_m_s": {"a": {"300 K": [0.067, 0.67, 6.5, 56], "600 K": [0.064, 0.64, 6.3, 55], "900 K": [0.061, 0.61, 6.0, 55]}, "c": {"300 K": [0.051, 0.51, 4.6, 13], "600 K": [0.04, 0.39, 3.6, 12], "900 K": [0.031, 0.3, 2.8, 12]}}, "fermi_level_above_the_conduction_band_bottom_eV": {"300 K": [-0.09, -0.02, 0.06, 0.3], "600 K": [-0.23, -0.11, 0.02, 0.3], "900 K": [-0.4, -0.22, -0.02, 0.29]}, "conductivity_mass_in_electron_masses": {"300 K": [0.46, 0.46, 0.48, 0.68], "600 K": [0.5, 0.51, 0.53, 0.69], "900 K": [0.55, 0.55, 0.57, 0.7]}, "seebeck_mass_in_electron_masses": {"300 K": [1.1, 1.1, 1.1, 0.88], "600 K": [1.1, 1.1, 1.1, 0.89], "900 K": [1.0, 1.0, 1.0, 0.92]}, "highest_power_factor_over_relaxation_time_1e10_W_per_m_K2_s": {"300 K": 10, "600 K": 23, "900 K": 36}, "doping_at_that_power_factor_per_cm3": {"300 K": 9e+19, "600 K": 2e+20, "900 K": 3e+20}, "seebeck_coefficient_at_that_power_factor_microvolt_per_K": {"300 K": -142, "600 K": -158, "900 K": -164}, "gap_of_these_bands_eV": 2.41}, "ground_state": {"method": "r²SCAN+rVV10", "program": "dft", "energy_above_hull_meV_per_atom": 14, "magnetic_order": "none"}, "notes_on_the_results": {"notes": ["The bands have a gap of 2.41 eV, against a gap of 2.52 eV without spin–orbit coupling.", "The sums count the calculated bands' states within 1.2 eV of the band edges, with BoltzTraP2's limit on the Fermi function's argument (fd._FD_XMAX) set to 60. For the second set, our script finds the mean squared velocity at each energy in bins of 0.005 meV, on up to eight randomly shifted k-meshes.", "BoltzTraP2 interpolated the bands from 1,046 k-points that symmetry leaves distinct, and misses further points near the edges by about 1 meV. The crystal's lattice planes lie up to 16.8 Å apart, so each k-point near a band edge was put on a line of 16 across the zone, at right angles to those planes. As a check, the sums were repeated with lines of half as many, and with a Fourier series that is smoother from one line to the next, each time with other random shifts. That changes the given tables of Seebeck coefficients and conductivities by 1% or less, with a coefficient's size taken as at least 86 μV/K and at most 500."]}, "run_times": {"this_property": ["r²SCAN single point, 2 runs (10 atoms): 7 s (49 k-points) and 12 s (196 k-points) on 4 vCPUs (AMD EPYC).", "r²SCAN single point with band energies, 2 runs (10 atoms, 49 k-points): 8 s (bands at 8 k-points) and 13 s (bands at 28 k-points) on 4 vCPUs (AMD EPYC).", "r²SCAN+SOC single point with band energies, 3 runs (10 atoms, 49 k-points): from 13 s (bands at 24 k-points) to 41 s (bands at 94 k-points) on 16 vCPUs (AMD EPYC), summing to 77 s.", "r²SCAN+SOC single point with band energies, 4 runs (10 atoms, 49 k-points): from 37 s (bands at 225 k-points) to 2.5 min (bands at 226 k-points) on 16 vCPUs (Intel Xeon), summing to 7.8 min.", "BoltzTraP2, band interpolation and Boltzmann transport, 3 runs (10 atoms, 13 bands): from 14 s (530 irreducible k-points) to 37 s (1,046 irreducible k-points) on 4 vCPUs, summing to 86 s.", "Together these used 2.6 vCPU-hours."]}}